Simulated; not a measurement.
{"fragment": "AlCpI2", "formula": "AlC5H5I2", "abbreviations": {"Cp": "cyclopentadienyl, C5H5"}, "face": "NiAl(110)", "about": "Part of a network of reactions for the thermal atomic layer deposition of NiAl on itself. The slab was cut from the crystal at rev-vdW-DF2's lattice (a = 2.881 Å), and is 6.2 Å thick, with its lowest 50% of atoms held and Al and Ni outermost. In rev-vdW-DF2 it had the lowest surface energy of 8 endings of 5 low-index faces that aren't polar, each in its smallest cell, at chemical potentials midway between those of the film's equilibria with its two neighbouring solids. In rev-vdW-DF2's tests of this slab with Cl, CO and an adatom, a finer k-mesh than the energies' moved an energy of adsorption by up to 0.02 eV (1.2%), a wider cell (where the site was the same) by 0.01 eV (1.1%), and more held layers by 0.04 eV (2.9%), where the percentages are of those energies' mean size.", "method": "Plane-wave PAW DFT. rev-vdW-DF2 made the structures and vibrations, from starts that learned potentials proposed, and r²SCAN+rVV10, optB88-vdW and RPBE are single points on those structures. optB88-vdW is close kin to rev-vdW-DF2, so their agreement shows little, and RPBE has no dispersion, so it binds large fragments too weakly. A star marks what is adsorbed. Each fragment is alone in its cell on a clean face, where a film that grows is crowded and rough. Energies are electronic, with no zero-point energy unless they say so. The slab is Al32Ni32, with its lowest 32 atoms held, in a cell of 0.94 nm² by 25 Å, with a dipole correction. Its k-mesh is 2×2 shifted for structures and 3×3 for energies, which are extrapolated from a Gaussian smearing of 0.2 eV. Each energy had a search for lower electronic states. rev-vdW-DF2's also tested for a magnet, and the other methods have spin only where it found one. Free molecules and solids were relaxed in rev-vdW-DF2 too, in cells and meshes of their own, and each method has one cutoff for them and the slab. Atoms count as bonded within 1.22 times the sum of their covalent radii plus 0.1 Å, and hollows of different stacking aren't told apart. Wavenumbers are with the slab held still, so by the reduced mass the stretch of a bond to one of its atoms is too low, by up to about half where that atom is much the lighter.", "search": "The learned potential PET-MAD relaxed 112 starts, which were made by docking it at random sites. It then tried 96 changes to the lowest. Another learned potential relaxed 144 more starts. DFT relaxed 6 of the proposed structures.", "known_errors": ["Against 9 binding energies of H, O and small molecules on Ru, Rh and Ir, derived from measurements, the mean absolute error was 0.33 eV (29% of the mean size) in rev-vdW-DF2, 0.49 (43%) in r²SCAN+rVV10, 0.33 (29%) in optB88-vdW and 0.29 (25%) in RPBE. In rev-vdW-DF2, all of them were too strong. RPBE's error is mostly that of NH₃ and two alkanes, which it binds too weakly or not at all. In rev-vdW-DF2, 7 differences between them of over 0.2 eV (0.61 on average) were 25% off, and 100% had the right sign. So rev-vdW-DF2 missed our pass mark (0.2 eV and 25%, with differences under 50% off and 85% right in sign). Trends between faces are barely tested. No measured case had a halogen, a precursor or a large ligand, or was on Mo or a compound.", "In all 26 whole reactions that were checked against tabulated enthalpies (of metal halides, carbonyls and RuO₄), all four methods put the way from the gaseous precursor to the film too far uphill, by a mean 1.6 to 1.9 eV a molecule (47% to 57% of the mean size). Their spread doesn't show this error, and how it's shared among the steps is unknown.", "A random 75 early fragments were searched again, about three times as hard and from another seed. In rev-vdW-DF2 that found a state over 0.1 eV lower (3% of a mean formation energy) in 6 of them, by at most 0.8 eV. The larger ones among them had had about 50 to 65 starts on PET-MAD, where later ones have 112."], "first_starts_that_became_something_else_on_PET-MAD": {"Al(Cp)* + 2 I*": 79, "AlCpI* + I*": 2}, "adsorption_energy_eV": {"reaction": "AlCpI2(g) → AlCpI2*", "rev-vdW-DF2": -1.92, "r²SCAN+rVV10": -1.97, "optB88-vdW": -1.99, "RPBE": -0.33, "range": "1.66 eV, 107% of their mean size (0.07 eV without RPBE)", "signs": "agree"}, "formation_energy_eV": {"reaction": "Al(solid) + 5 CH4(g) + 2 HI(g) → AlCpI2* + 8.5 H2(g)", "rev-vdW-DF2": 1.96, "r²SCAN+rVV10": 2.47, "optB88-vdW": 1.69, "RPBE": 4.29, "range": "2.60 eV, 100% of their mean size (0.78 eV without RPBE)", "signs": "agree"}, "desorption": {"about": "Whole, by detailed balance with an ideal gas, assuming that every collision sticks with no barrier, on 15 sites a nm². It may react sooner. The adsorbate's atoms vibrate harmonically on a rigid slab, with imaginary modes and those under 50 cm⁻¹ raised to that, which understates the entropy of what is loosely bound.", "°C": [200, 300, 400], "rev-vdW-DF2_zero_point_change_on_adsorbing_eV": -0.03, "free_energy_of_adsorption_at_10_Pa_eV": {"rev-vdW-DF2": [-0.59, -0.32, -0.05], "r²SCAN+rVV10": [-0.64, -0.37, -0.11], "optB88-vdW": [-0.66, -0.39, -0.12]}, "log10_rate_constant_per_s": {"rev-vdW-DF2": [-2.6, 0.8, 3.2], "r²SCAN+rVV10": [-3.2, 0.3, 2.8], "optB88-vdW": [-3.4, 0.2, 2.6], "range": [0.8, 0.6, 0.6]}, "unbound_at_this_structure_or_too_weakly_bound_for_a_rate_in": ["RPBE"]}, "in_rev-vdW-DF2": {"bonded": "Al to 1 Al and 1 Ni; I to 1 Ni; I to 1 Al", "bonds_to_the_slab_Å": {"Al1–Ni(s)": [2.3], "Al1–Al(s)": [3.14], "I12–Ni(s)": [2.8], "I13–Al(s)": [2.96]}, "own_bonds_Å": {"C2–C4": 1.39, "C4–C6": 1.44, "C6–C8": 1.38, "Al1–C10": 2.06, "C2–C10": 1.46, "C8–C10": 1.46, "Al1–I12": 2.79, "Al1–I13": 2.71}, "bader_charge_e": -0.0, "bader_charges_e": {"Al1": 1.88, "C2": -0.09, "C4": -0.11, "C6": -0.06, "C8": -0.09, "C10": -0.53, "I12": -0.55, "I13": -0.68}, "work_function_eV": {"clean": 4.89, "with_it": 4.64}, "d_band_centre_of_the_bonded_atoms_when_clean_eV": -1.53, "largest_move_of_a_slab_atom_Å": 0.12, "wavenumbers_cm-1": "16 28 28 50 53 65 67 87 93 110 148 165 207 253 406 583 636 717 752 771 816 820 864 884 967 984 1036 1058 1101 1225 1294 1374 1397 1468 3039 3095 3105 3126 3129", "structure_Å": "Al1 0.00 0.00 2.10; C2 2.34 0.47 3.42; H3 2.31 1.54 3.60; C4 3.41 -0.25 2.91; H5 4.39 0.16 2.64; C6 3.06 -1.64 2.88; H7 3.71 -2.45 2.55; C8 1.77 -1.78 3.35; H9 1.22 -2.72 3.48; C10 1.25 -0.46 3.67; H11 0.55 -0.30 4.50; I12 -2.02 -1.84 2.65; I13 -1.08 2.32 3.00; Al(s) -2.24 0.20 -0.09; Ni(s) 0.31 0.16 -0.17; Ni(s) -1.41 -2.18 -0.06; Al(s) -0.55 2.53 0.10"}, "doubts": ["Some of these results are doubtful; see the notes after them."], "notes_on_the_results": {"doubts": ["In DFT 4 of its 6 starts didn't stay whole, and the lowest of those became Al(Cp)* + 2 I*, so this minimum may be a high and short-lived one, whose energy is no guide to how strongly the face binds it."]}, "run_times": ["a search for a fragment's poses with the learned potential PET-MAD (77 atoms): 758 s on 16 vCPUs (AMD EPYC).", "relaxations with a learned potential, and not DFT (77 atoms): 22 s on one shared H100.", "rev-vdW-DF2 relaxation of a slab, 7 runs (64 to 77 atoms): 23 to 461 s each on 16 vCPUs (AMD EPYC, Intel Xeon).", "rev-vdW-DF2 single point on a slab, with a search for lower electronic states, 3 runs (64 to 77 atoms): 12 to 286 s each on 16 vCPUs (AMD EPYC).", "r²SCAN+rVV10 single point on a slab, with a search for lower electronic states, 2 runs (64 to 77 atoms): 68 to 121 s each on 16 vCPUs (AMD EPYC).", "optB88-vdW single point on a slab, with a search for lower electronic states, 2 runs (64 to 77 atoms): 25 to 60 s each on 16 vCPUs (AMD EPYC).", "RPBE single point on a slab, with a search for lower electronic states, 2 runs (64 to 77 atoms): 17 to 38 s each on 16 vCPUs (AMD EPYC).", "rev-vdW-DF2 force constants of an adsorbate by finite differences in the DFT code, 3 runs (77 atoms): 294 to 488 s each on 16 vCPUs (AMD EPYC)."]}